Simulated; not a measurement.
{"material": "amorphous Si₇₁P₁₅Al₁₄ oxide", "nominal_atomic_percent": {"Al": 4.66, "O": 66.72, "P": 4.99, "Si": 23.63}, "how_its_cells_were_made": "The learned potential PET-MAD-S 1.6 cooled 6 melts of about 102 atoms (starting temperature 4300 to 4500 K) at 94 to 99 K/ps, with its pressure corrected to DFT's, to 45% of their starting temperature, and then to 300 K in a few ps. VASP, in r²SCAN+rVV10 without spin, then relaxed each glass's atoms and volume at 0 K. Springs kept the hot anions from pairing. So fast a quench leaves more disorder than a real glass has, and the composition may really crystallise or unmix.", "cell": "Number 6 of 6. One cell's values scatter about the glass's.", "atoms_in_the_cell": {"Al": 5, "O": 68, "P": 5, "Si": 24}, "structure": {"method": "A learned potential's quench, last relaxed in r²SCAN+rVV10 by our DFT code.", "cubic_cell_side_angstrom": 11.343, "positions_angstrom": {"Al": [[4.27, 5.5, 6.29], [0.68, 5.97, 0.2], [4.47, 3.97, 3.42], [3.97, 9.74, 9.57], [4.42, 2.78, 6.45]], "O": [[0.09, 7.5, 11.09], [4.22, 4.23, 10.31], [4.41, 4.06, 5.29], [6.37, 11.12, 4.3], [5.69, 10.39, 2.03], [10.72, 1.14, 9.46], [0.28, 6.93, 6.02], [7.39, 7.95, 7.97], [5.25, 5.81, 0.45], [9.29, 8.73, 0.65], [1.44, 10.62, 3.86], [0.26, 4.85, 7.68], [9.53, 11.32, 4.77], [6.42, 3.59, 9.03], [4.61, 10.33, 11.14], [2.04, 8.71, 5.42], [9.94, 4.94, 5.66], [2.58, 11.01, 5.99], [11.34, 0.63, 2.04], [6.98, 1.34, 10.81], [0.22, 4.69, 3.57], [5.48, 1.5, 6.08], [3.11, 1.8, 7.1], [5.13, 8.56, 9.16], [4.24, 3.79, 1.53], [10.21, 2.62, 4.52], [9.0, 4.66, 3.2], [11.21, 10.03, 10.72], [8.91, 1.45, 2.64], [9.28, 9.32, 6.78], [9.69, 0.59, 7.2], [5.78, 8.44, 3.86], [5.2, 5.69, 3.36], [5.38, 2.36, 3.56], [8.03, 9.47, 2.87], [1.41, 0.34, 8.07], [1.66, 10.11, 1.28], [10.56, 3.8, 9.79], [2.7, 4.08, 3.46], [4.29, 4.16, 7.65], [1.96, 6.6, 3.96], [2.37, 9.42, 10.08], [0.18, 10.29, 6.03], [5.42, 6.67, 5.82], [7.69, 1.93, 4.87], [10.46, 5.08, 0.56], [1.64, 5.73, 1.57], [1.42, 2.79, 9.06], [9.6, 8.52, 9.36], [5.7, 8.25, 0.88], [7.51, 6.57, 4.22], [10.73, 9.53, 2.72], [1.37, 5.24, 10.11], [9.61, 6.7, 7.55], [7.07, 10.08, 11.29], [5.5, 6.06, 8.65], [2.78, 6.35, 6.51], [8.49, 11.07, 9.35], [10.42, 2.6, 0.67], [9.59, 7.26, 2.85], [6.27, 3.52, 0.15], [7.57, 6.33, 1.56], [3.81, 10.93, 8.21], [7.07, 7.09, 10.39], [1.65, 0.57, 10.65], [9.18, 0.25, 0.45], [8.47, 3.79, 11.03], [8.43, 2.29, 9.01]], "P": [[1.5, 10.11, 5.3], [9.98, 3.85, 11.2], [4.98, 4.27, 0.36], [2.8, 0.37, 7.41], [5.72, 9.77, 0.64]], "Si": [[10.38, 8.63, 10.77], [5.13, 4.53, 8.97], [8.99, 8.14, 7.92], [6.48, 6.83, 0.52], [10.7, 5.83, 6.75], [9.95, 1.23, 1.45], [9.08, 1.49, 4.25], [9.38, 8.76, 2.26], [10.2, 4.23, 4.23], [6.26, 7.46, 9.01], [7.91, 0.04, 10.82], [1.69, 5.22, 3.08], [6.51, 9.8, 3.39], [5.9, 6.8, 4.29], [9.3, 0.99, 8.71], [0.96, 1.29, 9.38], [6.15, 1.42, 4.61], [1.43, 10.31, 11.01], [9.9, 10.69, 6.21], [7.32, 2.86, 10.2], [8.41, 6.15, 2.96], [1.79, 7.03, 5.48], [0.6, 10.53, 2.42], [0.67, 4.24, 9.12]]}}, "density": {"method": "The volume that VASP's r²SCAN+rVV10 gave after the learned potential's quench.", "known_error": "It was 4% from the measured density (root mean square) in 45 oxide glasses and dense films.", "g_per_cm3": 2.33}, "thermal_conductivity": {"method": "Calculated by the harmonic theory of Allen and Feldman, in r²SCAN+rVV10 without spin, by our plane-wave PAW DFT code. That relaxed the cell's atoms again at its volume, to 0.003 eV/Å, and found its force constants by perturbation theory, at 500 eV and Γ. They were interpolated to 4×4×4 wavevectors, with the long-ranged forces of the Born charges. A mode's diffusivity sums its couplings to the others by the heat flux, and we gave that sum's delta function a Gaussian's standard deviation of 1.5 meV, which is four spacings of the lower half of the modes. The modes have Bose–Einstein statistics, and the structure is frozen at every temperature. Anharmonicity, the long free paths of sound waves, any electrons' heat and a film's interfaces are left out.", "known_error": "It usually reads low, and it failed its check on films. For about 55 bulk oxide glasses at room temperature, it gave a median 0.8 of the measured value, and 0.65 to 1.1 for eight in ten. About a quarter of those were measured as diffusivities, which we multiplied by our own heat capacities. For 19 oxide and nitride films the median was 0.8 too, but that range was 0.5 to 1.6, and it predicted the changes between one laboratory's films no better than assuming none. In–Zn and In–Ga–Zn oxides read 0.45 to 0.75, and no oxide of Hf or Zr could be checked. Other temperatures are nearly unchecked, and the cold values can be much lower still, as Si₃N₄'s was at 100 K.", "at_300_k_w_per_m_k": 0.942, "along_x_y_and_z_at_300_k_w_per_m_k": [0.759, 1.08, 0.991], "by_temperature_w_per_m_k": {"100 K": 0.467, "150 K": 0.65, "200 K": 0.778, "250 K": 0.872, "300 K": 0.942, "400 K": 1.04, "500 K": 1.1, "600 K": 1.14}}, "dielectric_response": {"method": "Perturbation theory in r²SCAN+rVV10 by our DFT code, on a shifted 2×2×2 mesh, with the ions' part from the harmonic modes at Γ. One soft mode can dominate that part in a cell.", "known_error": "These weren't themselves checked against measurements. In 356 oxide cells both constants were a median 2% above those of a method in VASP, whose static constant erred by about 25% against measured oxides. That one was 1.6 to 1.8 times too high for five of nine films with much La or Zr, and only 0.4 to 0.6 of the four highest measured constants, those of Nb₂O₅, SrTa₂O₆, LaLuO₃ and a bismuth borate.", "electronic_dielectric_constant": 2.22, "static_dielectric_constant": 4.15, "mean_born_charges_e": {"Al": 2.76, "O": -1.61, "P": 3.6, "Si": 3.22}}, "run_times": ["r²SCAN+rVV10 relaxation, perturbation theory with a field and Allen–Feldman sums in our DFT code (102 atoms): 451 s on 16 vCPUs (AMD EPYC)."]}